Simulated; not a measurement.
{"formula": "Ba2Cu2TeSeF2", "space_group": "P4mm", "property": "electronic permittivity and Born charges", "method": {"name": "HSE06 perturbation theory, with the ions held, on the structure from r²SCAN", "program": "dft", "known_error": "In our tests of HSE06 on 19 crystals without moments, the electronic permittivity was typically 2% from the measured one, and at worst 35% too low."}, "notes": ["The indices and the reflectance, at normal incidence, hold well below the gap and above the vibrations, and the polarisability is by Clausius and Mossotti's relation. A single permittivity is a mean over directions, and the single index and the reflectance follow from the mean electronic permittivity. The principal indices are listed lowest first, and the birefringence is their spread.", "Tensors have x along a and y in the plane of a and b, and a Born tensor is that of the atom at its site's listed position, with a row for each direction of the field. An element's sites are numbered in the structure's order.", "The values leave out spin–orbit coupling.", "The remaining notes are on the crystal's structure and ground state.", "r²SCAN puts Cu's and Ag's filled d levels too high, so such a compound's gap is typically 0.6 to 1.1 eV too narrow, and can close.", "With spin–orbit coupling a gap in r²SCAN is usually too narrow, so it needn't be nearer the real one than the gap without."], "caution": "Some of these results are doubtful; see the notes after them.", "values": {"electronic_permittivity": 5.34, "refractive_index": 2.31, "principal_refractive_indices": [2.058, 2.429, 2.429], "birefringence": 0.371, "reflectance_below_the_gap": 0.157, "electronic_polarisability_Å3_per_formula_unit": 24.6, "electronic_permittivity_tensor": [[5.9, 0, 0], [0, 5.9, 0], [0, 0, 4.23]], "born_charges_e": [{"site": "Ba1", "mean": 3.02, "tensor": [[2.78, 0, 0], [0, 2.78, 0], [0, 0, 3.49]]}, {"site": "Ba2", "mean": 2.96, "tensor": [[2.73, 0, 0], [0, 2.73, 0], [0, 0, 3.42]]}, {"site": "Cu", "mean": 0.84, "tensor": [[0.98, 0, 0], [0, 1.23, 0], [0, 0, 0.32]]}, {"site": "Te", "mean": -1.92, "tensor": [[-2.22, 0, 0], [0, -2.22, 0], [0, 0, -1.32]]}, {"site": "Se", "mean": -2.22, "tensor": [[-2.63, 0, 0], [0, -2.63, 0], [0, 0, -1.41]]}, {"site": "F", "mean": -1.76, "tensor": [[-1.4, 0, 0], [0, -1.47, 0], [0, 0, -2.41]]}]}, "structure": {"cell": {"a": 4.319, "c": 9.325}, "sites": [["Ba", "1a", 0, 0, 0], ["Ba", "1b", 0.5, 0.5, 0.3269], ["Cu", "2c", 0.5, 0, 0.6851], ["Te", "1a", 0, 0, 0.5212], ["Se", "1b", 0.5, 0.5, 0.8331], ["F", "2c", 0.5, 0, 0.1657]], "relaxed_in": "r²SCAN", "starting_structure": "a calculated one from the Open Quantum Materials Database"}, "ground_state": {"method": "r²SCAN", "program": "dft", "energy_above_hull_meV_per_atom": 7, "magnetic_order": "none"}, "notes_on_the_results": {"notes": ["Where the gap without exact exchange is narrow or closed, as it is here, HSE06's electronic permittivity can be far off.", "The structure's stability wasn't tested in HSE06. In r²SCAN a vibration at Γ is imaginary, at 29i cm⁻¹."]}, "run_times": {"this_property": ["HSE06 single point (8 atoms, 75 k-points): 38 s on 16 vCPUs (AMD EPYC).", "HSE06 DFPT permittivity and Born charges with their ground state (8 atoms, 75 k-points, 256-point k-mesh for the field's response in a reduced basis, 600-point k-mesh for the sum of the electric susceptibility, 18-point k-mesh for the exact exchange in that response): 9.3 min on 32 vCPUs (Intel Xeon).", "Together these used 5.2 vCPU-hours."]}}